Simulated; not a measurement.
{"formula": "KY3F10", "space_group": "Fm-3m", "property": "point defect", "of": {"defect": "F vacancy", "site": ["F", "48h", 0, 0.1659, 0.1659]}, "method": {"name": "HSE06 supercell at one k-point, with the atoms held where r²SCAN left them after a search in PBEsol, and corrected for its size", "program": "VASP 6.6.1, with our DFT code for the band gap and the permittivities, and pydefect 0.10.1 for the correction", "known_error": "Seven anion vacancies' levels were 0.5 eV from measured ones on average."}, "notes": ["Charges from +1 to −3 were calculated, in a supercell of 112 atoms whose images lie 11.5 Å apart. There, at one mean-value k-point, away from Γ, VASP relaxed twelve defect structures with PBEsol, and then, with r²SCAN, the best at each charge that the defect held. A relaxation stops, often at its first step in the second functional, once it is predicted to gain under 4 meV more in the first or 8 meV in the second, and that gain is counted. One that runs out of steps may have up to 50 meV left. The size correction (after Kumagai and Oba) uses a static permittivity of 9.4. Of two sites it is on the one that is lowest at a charge of +1, by 0.44 eV in PBEsol. Its other charges were started only there, and on another site its levels may differ.", "The remaining notes are on the crystal's structure and ground state.", "The gap of a halide in r²SCAN is typically 25 to 35% too narrow, by our tests."], "caution": "Some of these results are doubtful; see the notes after them.", "structure": {"cell": {"a": 11.54}, "sites": [["K", "8c", 0.25, 0.25, 0.25], ["Y", "24e", 0.2599, 0, 0], ["F", "32f", 0.3879, 0.3879, 0.3879], ["F", "48h", 0, 0.1659, 0.1659]], "relaxed_in": "r²SCAN", "starting_structure": "a measured one from the Crystallography Open Database"}, "values": {"host_band_gap_eV": 9.16, "stable_charges": [1, 0, -1], "further_charges_may_be_stable": true, "transition_levels": [{"charges": "+1/0", "above_valence_band_eV": 7.54, "below_conduction_band_eV": 1.63}, {"charges": "0/-1", "above_valence_band_eV": 8.23, "below_conduction_band_eV": 0.93}]}, "ground_state": {"method": "r²SCAN", "program": "our DFT code", "energy_above_hull_meV_per_atom": 0, "magnetic_order": "none"}, "notes_on_the_results": {"notes": ["VASP then ran HSE06 on five of the defect's structures and on the perfect cell, with the atoms held. Those are the states that were stable in r²SCAN or might become so, and the hybrid hasn't tested any other charge. The valence-band top is the perfect cell's highest level, moved by r²SCAN's step from its k-point to the true top, and the gap of 9.2 eV is HSE06's by our DFT code.", "The study in r²SCAN has these doubts. A charge more negative than −1 would be unusual for this defect, and isn't counted. Whether a charge more negative than −1 is stable isn't known, since that turns on an energy that this method can't give. The hybrid ran only on its structures, so a level beside a charge of −2 isn't settled here either.", "As the Fermi level rises through the gap, the defect's charge seems to go from +1 to 0, then −1, then −2, then −3. (+1/0) lies 7.54 eV above the valence-band top and 1.63 eV below the conduction-band bottom. (0/−1) lies 8.23 eV above the valence-band top and 0.93 eV below the conduction-band bottom. (−1/−2) isn't settled, and came out 8.51 eV above the valence-band top and 0.65 eV below the conduction-band bottom. (−2/−3) isn't settled, and came out 9.01 eV above the valence-band top and 0.15 eV below the conduction-band bottom.", "Counting from the valence-band top, the study from r²SCAN's energies, in the same gap, has (+1/0) at 7.33 eV; (0/−1) at 8.13 eV; (−1/−2) at 8.35 eV; (−2/−3) at 8.90 eV. Not all of that study's levels are settled.", "At a charge of +1, its 2 nearest Y (at first 2.20 Å away) move about 0.25 Å outwards. At a charge of 0, with one unpaired electron and 81% of the atoms' spin on two Y, its 2 nearest Y (at first 2.20 Å away) move about 0.05 Å inwards. At a charge of −1, its 2 nearest Y (at first 2.20 Å away) move about 0.1 Å inwards. At a charge of −2, with one unpaired electron and 68% of the atoms' spin on two Y, its 2 nearest Y (at first 2.20 Å away) move about 0.15 Å inwards. At a charge of −3, its 2 nearest Y (at first 2.20 Å away) move about 0.15 Å inwards.", "That near the conduction-band bottom, and at so high a charge, (−2/−3) may not lie in the gap at all, given the error of the correction for the cell's size. At a charge of −2 or −3 the defect has more electrons than its kind usually holds. The extra electrons may be trapped on the host's atoms beside it, and no run shows whether they would be lower if trapped far away.", "In the study in r²SCAN, the last electron at a charge of −1 is bound hardly more deeply, if at all, than one that traps itself in the perfect crystal, which gains 1.15 eV with its self-interaction avoided. So it may belong or pass to the host, and that charge may not be stable. HSE06 often makes so wide a gap too narrow, by a few tenths of an eV or, in the widest, by over 2 eV, so levels may lie further from one edge or both than is given, and one just inside the true gap may be missed."]}, "run_times": {"this_property": ["Our DFT code, r²SCAN single point (28 atoms, 3×3×3 k-mesh): 7 s on 4 vCPUs (AMD EPYC).", "Our DFT code, HSE06 single point (28 atoms, 16 k-points): 31 s on 16 vCPUs (AMD EPYC).", "Our DFT code, r²SCAN single point with band energies (28 atoms, 4×4×4 k-mesh, bands at 4 k-points): 10 s on 4 vCPUs (AMD EPYC).", "Our DFT code, r²SCAN DFPT Γ-point phonons, permittivity and Born charges with their ground state (28 atoms, 3×3×3 k-mesh, further k-points of its own for the field's response): 38 s on 16 vCPUs (AMD EPYC).", "pydefect, finite-size charge corrections, 17 runs: 2 to 3 s each on 4 vCPUs (AMD EPYC), summing to 41 s.", "Its runs, timed or not, include those on the perfect crystal, and the semilocal search for the defect's structures."]}}